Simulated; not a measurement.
{"formula": "HfZrO4", "space_group": "Cmmm", "property": "point defect", "of": {"defect": "Fe on Hf's site"}, "method": {"name": "r²SCAN supercell at one k-point, searched from several starting structures in PBEsol, relaxed in VASP, given its energies by single points in our DFT code, corrected for its size, and set against HSE06's band edges, with VASP's changes of energy in a larger supercell of 144 atoms", "program": "VASP 6.6.1 for the supercells' structures, with our DFT code for their energies, our DFT code for the band edges and the permittivity, and pydefect 0.10.1 for the correction", "known_error": "Twenty-nine levels of Ti to Cu, nearly all in tetrahedral semiconductors, were 0.2 eV from measured ones on average, but both in gaps of over 3.5 eV were 0.8 too high; formation energies were 0.5 eV off for Schottky and Frenkel pairs, nearly all in halides, and a like calculation of neutral oxygen vacancies was 0.8 eV off; those tests had no larger supercell. All those tests but the oxygen vacancies' had VASP's energies for the supercells, and not our DFT code's. The cells weren't relaxed again in our DFT code, which would usually change the energies only slightly. A capture's relaxation and emission peak are more sensitive to that."}, "notes": ["Charges from +2 to −4 were calculated, in a supercell of 72 atoms whose images lie 9.7 Å apart. There, at one mean-value k-point, away from Γ, VASP relaxed 40 defect structures with PBEsol, and then, with r²SCAN, the best at each charge that the defect held. A relaxation stops, often at its first step in the second functional, once it is predicted to gain under 4 meV more in the first or 8 meV in the second, and that gain is counted. One that runs out of steps may have up to 50 meV left. The size correction (after Kumagai and Oba) uses a static permittivity of 27 to 32 by axis.", "The remaining notes are on the crystal's structure and ground state.", "The gap in r²SCAN is typically 20 to 30% too narrow, by our tests."], "caution": "Some of these results are doubtful; see the notes after them.", "values": {"host_band_gap_eV": 5.3, "stable_charges": [1, 0, -1, -2, -3], "transition_levels": [{"charges": "+1/0", "above_valence_band_eV": 1.19, "below_conduction_band_eV": 4.11}, {"charges": "0/-1", "above_valence_band_eV": 1.34, "below_conduction_band_eV": 3.96}, {"charges": "-1/-2", "above_valence_band_eV": 3.5, "below_conduction_band_eV": 1.8}, {"charges": "-2/-3", "above_valence_band_eV": 5.18, "below_conduction_band_eV": 0.11}], "formation_energy_with_fermi_level_at_valence_band_top_eV": {"+2": 0.53, "+1": 0.4, "0": 1.59, "-1": 2.93, "-2": 6.43, "-3": 11.61}, "formation_energy_with_fermi_level_in_mid_gap_eV": 0.28, "growth_for_these_energies": {"favours_the_defect": "most", "chemical_potentials_from_elements_at_0_K_eV": {"Fe": -2.57, "Hf": -9.21}, "in_equilibrium_with": ["the phases into which the crystal would decompose, in its place", "O₂ gas at 1000 K and 1 bar", "solid ZrO₂ from the Materials Project", "solid Fe₂O₃ from the Materials Project"]}, "unpaired_electrons": {"+1": 3, "0": 4, "-1": 5, "-2": 4, "-3": 3}, "capture_of_a_carrier": {"charge_before": -2, "captures": "hole", "zero_phonon_line_eV": 3.5, "relaxation_energy_eV": null, "mean_phonon_energy_meV": null, "huang_rhys_factor": null, "classical_barrier_to_nonradiative_capture_eV": null, "emission_peak_if_radiative_eV": null, "emission_width_at_300_K_eV": null}}, "structure": {"cell": {"a": 6.856, "b": 6.871, "c": 3.238}, "sites": [["Hf", "2a", 0, 0, 0], ["Zr", "2c", 0.5, 0, 0.5], ["O", "4g", 0.3043, 0, 0], ["O", "4j", 0, 0.1935, 0.5]], "relaxed_in": "r²SCAN", "starting_structure": "a calculated one from the Materials Project"}, "ground_state": {"method": "r²SCAN", "program": "our DFT code", "energy_above_hull_meV_per_atom": 52, "magnetic_order": "none"}, "notes_on_the_results": {"notes": ["Aligned by the mean electrostatic potential, HSE06's valence-band top lies 0.70 eV below r²SCAN's, and its conduction-band bottom 0.43 eV above r²SCAN's, whose gap is 4.17 eV with the supercell's settings. These values leave out spin–orbit coupling, which hardly changes the ground state's gap. Unless it is said below, a deep level stays put while those edges move, so its depth changes by that edge's shift.", "The formation energies and levels are from single points in our DFT code with r²SCAN, at the same k-point, on the structures that VASP relaxed: the perfect cell's and the defect's at charges of +2, +1, 0, −1, −2, −3 and −4. The elements' energies are our DFT code's too, as the chemical potentials are. The structures, the spins, the orbitals that decide which states count, the changes in the larger supercell and the relaxation that follows a capture are VASP's. So are r²SCAN's own gap and band edges above, and the energy by which the perfect crystal traps a carrier, which therefore compares only roughly with the energies here.", "With r²SCAN, VASP also relaxed the states that are stable or nearly so in a larger supercell, of 144 atoms whose images lie 13.7 Å apart, and corrected them likewise. That changed their energies by +0.05 eV at +2, +0.01 eV at +1, −0.04 eV at 0, −0.01 eV at −1, +0.03 eV at −2 and −0.02 eV at −3. The results include those changes, while the structures, the relaxation that follows a capture and any other state's energy are the first cell's. Counting from the valence-band top, the first cell alone gave (+1/0) at 1.24 eV; (0/−1) at 1.31 eV; (−1/−2) at 3.46 eV; (−2/−3) at 5.24 eV.", "At a charge of −2, with four unpaired electrons and 93% of the atoms' spin on one Fe, it has 6 O at 2.07 to 2.21 Å, where Hf had 6 O at 2.09 Å. At a charge of −3, with three unpaired electrons and 83% of the atoms' spin on one Fe, it has 6 O at 2.10 to 2.24 Å, where Hf had 6 O at 2.09 Å. At a charge of −1, with five unpaired electrons and 86% of the atoms' spin on one Fe, it has 6 O at 2.05 to 2.09 Å, where Hf had 6 O at 2.09 Å. At a charge of 0, with four unpaired electrons and 89% of the atoms' spin on one Fe, it has 6 O at 1.93 to 2.11 Å, where Hf had 6 O at 2.09 Å. At a charge of +1, with three unpaired electrons and 88% of the atoms' spin on one Fe, it has 6 O at 1.89 to 1.96 Å, where Hf had 6 O at 2.09 Å.", "These energies put the crystal 52 meV per atom above its competing phases of other formulas, so it is taken as level with them, which narrows the chemical potentials' range or fixes them.", "At a charge of −2 the defect can capture a hole from the valence-band top, which frees 3.50 eV. The energy that the atoms then give to phonons is too sensitive to the small forces that were left on the initial structure, so it isn't given, and nor is what follows from it. Any error in HSE06's gap passes into these energies. Transitions within Fe's own d or f shells weren't calculated. The hole is taken from its band's edge, though by this method it first traps itself in this crystal, by 0.34 eV, which would lower the zero-phonon line by as much.", "At a charge of −4 at least one starting structure didn't settle, or rearranged the whole cell, and is left out. Where Fe has a partly filled d or f shell, its levels are less sure, since r²SCAN misplaces such a shell. That near the conduction-band bottom, and at so high a charge, (−2/−3) may not lie in the gap at all, given the error of the correction for the cell's size.", "With the Fermi level at the valence-band top, the formation energy is 18.85 eV at a charge of −4. By these runs that charge is never stable, and in a larger cell the defect may not keep it.", "O₂ is taken as no richer than at 1000 K and 1 bar, and all else is at 0 K. With the Fermi level less than 2.37 eV below the conduction-band bottom its energy is below zero, so it would form until it had pushed the Fermi level back. No growth is in equilibrium with so unstable a crystal. Its own atoms' chemical potentials are on average 0.05 eV higher than those that are used, and one element's may be several times that, which would shift the formation energies, but not the levels.", "At a charge of +2, where it isn't stable, the last carriers may be the band's own, which only so small a cell holds near the defect. The level (−2/−3) lies inside r²SCAN's own conduction band, and would leave the gap if it moved with that edge to HSE06's. By this method, the last electron at a charge of −3 is bound hardly more deeply, if at all, than one that traps itself in the perfect crystal, which gains 0.37 eV with its self-interaction avoided. So it may belong or pass to the host, and that charge may not be stable. The charge 0 is stable by only 0.08 eV, which is within this method's error, so it may not be stable at all. Only the nearest neighbours are listed, so longer bonds may be left out. HSE06 often makes so wide a gap too narrow, by a few tenths of an eV or, in the widest, by over 2 eV, so levels may lie further from one edge or both than is given, and one just inside the true gap may be missed. The edges' error also passes into the formation energies of charged states, and of those with a shallow or localised carrier.", "The remaining notes are on the crystal's structure and ground state.", "Another structure of this formula, one from the Materials Project in space group I4_1md, lies 15 meV per atom below the crystal."]}, "run_times": {"this_property": ["Our DFT code, r²SCAN single point, 9 runs: from 6 s (6 atoms, 128 k-points) to 76 s (72 atoms, 1 k-point, spin-polarised, charged cell) on 4 vCPUs, summing to 7.1 min.", "Our DFT code, HSE06 single point (6 atoms, 64 k-points): 6 s on 16 vCPUs (AMD EPYC).", "Our DFT code, r²SCAN single point with band energies (6 atoms, 216 k-points, bands at 4 k-points): 4 s on 4 vCPUs (AMD EPYC).", "Our DFT code, r²SCAN DFPT Γ-point phonons, permittivity and Born charges with their ground state (6 atoms, 128 k-points, 128-point k-mesh for the density and further k-points of its own for the field's response): 28 s on 4 vCPUs (AMD EPYC).", "pydefect, finite-size charge corrections, 45 runs: 2 to 4 s each on 4 vCPUs, summing to 1.8 min.", "Its runs, timed or not, include those on the perfect crystal, and any on an element, but not those behind its hull of competing phases."]}}